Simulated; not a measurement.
{"formula": "Li2Tl2GeTe4", "space_group": "Fmm2", "property": "spin–orbit splittings at the band edges", "method": {"name": "r²SCAN with spin–orbit coupling", "program": "dft", "known_error": "In our tests on 11 semiconductors with no atom heavier than tellurium, r²SCAN's split-off energies were typically 5% under the measured ones (in Carrier and Wei, arXiv:cond-mat/0403409), while its gaps are usually too narrow, and its spin splittings have had only one test against measurement (Sakano et al., arXiv:1205.3005)."}, "notes": ["The bands, and so the gap, were made self-consistent with spin–orbit coupling, with no atom moved.", "Coordinates of k are in the reciprocal axes of the conventional cell.", "The remaining notes are on the crystal's structure and ground state.", "Without spin–orbit coupling, a narrow gap in r²SCAN+rVV10 of a compound of Sb, Te, Hg or Tl can be too wide as well as too narrow.", "With spin–orbit coupling a gap in r²SCAN+rVV10 is usually too narrow, so it needn't be nearer the real one than the gap without."], "structure": {"cell": {"a": 12.125, "b": 11.966, "c": 7.199}, "sites": [["Li", "8d", 0.1186, 0, 0], ["Tl", "8b", 0.25, 0.25, 0.1128], ["Ge", "4a", 0, 0, 0.5897], ["Te", "8c", 0, 0.1702, 0.8169], ["Te", "8d", 0.1692, 0, 0.3675]], "relaxed_in": "r²SCAN+rVV10", "starting_structure": "a calculated one, made by putting other elements into a structure from the Materials Project or the Crystallography Open Database and relaxing it with the learned potential PET-OMat"}, "values": {"r²SCAN_gap_without_the_coupling_eV": 0.77, "r²SCAN_gap_with_the_coupling_eV": 0.62, "valence_top_at": "near k = (1, 0.98, 0.02)", "conduction_bottom_at": "near k = (0, 0, 0.83)", "valence_spin_splitting_meV": 8, "valence_spin_splitting_coefficient_α_eV_Å": 0.38, "conduction_spin_splitting_meV": 0}, "ground_state": {"method": "r²SCAN+rVV10", "program": "dft", "energy_above_hull_meV_per_atom": 21, "magnetic_order": "none"}, "notes_on_the_results": {"notes": ["Without the coupling, neither edge is a threefold level that lies clear of the other bands, so no split-off energy is given.", "Spins at the valence edge: the band's two branches lie 8.2 meV apart. The edge lies 0.021 Å⁻¹ from the zone-boundary point k = (1, 1, 0), where time reversal makes them meet, and 1.8 meV higher than the band there. Near that point they part by 2αk, with a linear coefficient α of 0.38 eV Å along [0 1 0], 0.06 along [1 0 0], and next to nothing at right angles to both. The edge's offset is partly in a direction with less splitting, and parts the levels only as 0.011 Å⁻¹ would at the largest α. The spins keep mostly to one axis, along [1 0 0]. Their component along it makes up 98% of their squared length, with each direction of k weighted by its splitting squared. Rashba's pattern makes up 63% of the spins' squared length, with the same weights.", "Spins at the conduction edge: the band's two branches lie within 1 meV of each other. The edge lies 0.145 Å⁻¹ from the zone-boundary point k = (1, 1, 0), where time reversal makes them meet, and 105 meV lower than the band there. That is more than the splitting, so the edge has been moved by something else, and no linear coefficient describes it. Close to that point the band's branches part by 2αk, with α of 0.56 eV Å along [1 0 0], 0.16 along [0 1 0], and next to nothing at right angles to both, which doesn't count as the edge's."]}, "run_times": {"this_property": ["r²SCAN single point, 2 runs (9 atoms): 7 s (32 k-points) and 14 s (189 k-points) on 4 vCPUs (Intel Xeon).", "r²SCAN single point with band energies (9 atoms, 105 k-points, bands at 96 k-points): 14 s on 16 vCPUs (AMD EPYC).", "r²SCAN single point with band energies, 2 runs (9 atoms, 105 k-points): 10 s (bands at 20 k-points) and 21 s (bands at 21 k-points) on 4 vCPUs.", "r²SCAN+SOC single point with band energies (9 atoms, 4×4×4 k-mesh, with a search for the band edges over many further k-points): 52 s on 16 vCPUs (Intel Xeon).", "Together these used 21 vCPU-minutes."]}}